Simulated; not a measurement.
{"formula": "Ag7MgF12", "space_group": "R-3", "property": "Bader charges", "method": {"name": "r²SCAN, with Bader's analysis of the density", "program": "our DFT code", "known_error": "In our tests on over 100 crystals, our DFT code's and VASP's mean charges of an element differed by 0.01 e in the median, and by about 0.3 e at most, in perchlorates, where our DFT code's match a calculation with all the electrons."}, "notes": ["Sites are numbered by element in the order of the structure's list, and are given only where an element's atoms differ by 0.05 e or more.", "A Bader charge is not an oxidation state: in a salt it's usually smaller, and in an alloy it also counts how the atoms share the space.", "Our own script averages the atoms' charges, and gives any maximum of the density on a bond between two like atoms of a non-metal or metalloid to those atoms.", "Electrons between the atoms, as in an electride, count as an atom's unless the density has a maximum there.", "The remaining notes are on the crystal's structure and ground state.", "Without a U, r²SCAN can turn an insulating oxide or halide with moments into a metal.", "r²SCAN can give a metal moments that are too large, or that the real one lacks, and can choose the wrong order."], "caution": "The crystal's structure or ground state is in some doubt; see the notes after the results.", "structure": {"cell": {"a": 15.442, "c": 5.908}, "sites": [["Ag", "3a", 0, 0, 0], ["Ag", "18f", 0.0766, 0.2457, 0.5075], ["Mg", "3b", 0, 0, 0.5], ["F", "18f", 0.0466, 0.6032, 0.0177], ["F", "18f", 0.0463, 0.9265, 0.6949]], "relaxed_in": "r²SCAN", "starting_structure": "a calculated one from the Alexandria database"}, "values": {"mean_charges_e": {"Ag": 0.99, "Mg": 1.78, "F": -0.73}, "charges_of_unlike_sites_e": {"Ag1": 0.89, "Ag2": 1.01, "F1": -0.67, "F2": -0.78}, "mean_basin_volumes_Å3": {"Ag": 20.4, "Mg": 4.3, "F": 15.2}}, "ground_state": {"method": "r²SCAN", "program": "our DFT code", "energy_above_hull_meV_per_atom": 103, "magnetic_order": "ferromagnetic", "kind_of_order_is_decided_in_this_method": false}, "notes_on_the_results": {"notes": ["The basins leave out 19% of the cell, where the density is under 0.001 electrons per bohr³.", "The remaining notes are on the crystal's structure and ground state.", "The magnetic order is undecided, since the lowest states are too close to rank with confidence.", "The ground state's Fermi level lies about 0.6 eV below a gap of about 1.5 eV, with 3 holes between them for every 20 atoms."]}, "run_times": {"this_property": ["Our DFT code, r²SCAN single point with Bader charges (20 atoms, 320 k-points, spin-polarised): 71 s on 16 vCPUs (AMD EPYC)."]}}